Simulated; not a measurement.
{"formula": "NaLiGa2Si4O12", "space_group": "C2", "property": "electric field gradients and quadrupole couplings", "method": {"name": "r²SCAN", "program": "dft", "known_error": "In our tests on 74 crystals, 83 quadrupole couplings of various elements lay typically 10% from the measured ones, and within 25% four times in five, though small ones can be far off."}, "notes": ["The gradients are for atoms at rest. Vzz is the tensor's principal value of largest size. A coupling is the size of eQVzz/h, for the isotope's tabulated quadrupole moment Q (Stone, IAEA, INDC(NDS)-0833, 2021). A site's number counts its element's sites in the structure's order.", "The remaining notes are on the crystal's structure and ground state.", "The gap in r²SCAN is typically 20 to 30% too narrow, by our tests."], "structure": {"cell": {"a": 9.553, "b": 8.652, "c": 5.275, "beta": 108.91}, "sites": [["Na", "2a", 0, -0.0017, 0], ["Li", "2b", 0, 0.551, 0.5], ["Ga", "2a", 0, 0.3925, 0], ["Ga", "2b", 0, 0.1958, 0.5], ["Si", "4c", 0.2049, 0.7036, 0.0028], ["Si", "4c", 0.2061, 0.8859, 0.5055], ["O", "4c", 0.1123, 0.3777, 0.3892], ["O", "4c", 0.1138, 0.2153, 0.8881], ["O", "4c", 0.1339, 0.5359, 0.9244], ["O", "4c", 0.1403, 0.0562, 0.4415], ["O", "4c", 0.1451, 0.8049, 0.7271], ["O", "4c", 0.1455, 0.787, 0.2262]], "relaxed_in": "r²SCAN", "starting_structure": "a calculated one from the Materials Project"}, "values": {"sites": {"Na": {"Vzz_1e21_V_per_m2": 1.53, "asymmetry": 0.08, "isotope": "23Na", "quadrupole_coupling_size_MHz": 3.85, "highest_NQR_line_MHz": 1.93}, "Li": {"Vzz_1e21_V_per_m2": -0.085, "asymmetry": 0.25, "isotope": "7Li", "quadrupole_coupling_size_MHz": 0.082, "highest_NQR_line_MHz": 0.042}, "Ga1": {"Vzz_1e21_V_per_m2": -0.97, "asymmetry": 0.15, "Vzz_axis": "at 42° to its shortest bond (to O)", "isotope": "69Ga", "quadrupole_coupling_size_MHz": 3.99, "highest_NQR_line_MHz": 2.0}, "Ga2": {"Vzz_1e21_V_per_m2": -1.19, "asymmetry": 0.61, "Vzz_axis": "at 43° to its shortest bond (to O)", "isotope": "69Ga", "quadrupole_coupling_size_MHz": 4.91, "highest_NQR_line_MHz": 2.61}, "Si1": {"Vzz_1e21_V_per_m2": -2.98, "asymmetry": 0.18}, "Si2": {"Vzz_1e21_V_per_m2": -2.45, "asymmetry": 0.33}, "O1": {"Vzz_1e21_V_per_m2": -5.67, "asymmetry": 0.68, "isotope": "17O", "quadrupole_coupling_size_MHz": 3.51, "highest_NQR_line_MHz": 0.979}, "O2": {"Vzz_1e21_V_per_m2": -6.77, "asymmetry": 0.6, "isotope": "17O", "quadrupole_coupling_size_MHz": 4.19, "highest_NQR_line_MHz": 1.18}, "O3": {"Vzz_1e21_V_per_m2": 7.73, "asymmetry": 0.21, "isotope": "17O", "quadrupole_coupling_size_MHz": 4.78, "highest_NQR_line_MHz": 1.42}, "O4": {"Vzz_1e21_V_per_m2": 8.21, "asymmetry": 0.12, "isotope": "17O", "quadrupole_coupling_size_MHz": 5.08, "highest_NQR_line_MHz": 1.52}, "O5": {"Vzz_1e21_V_per_m2": 8.38, "asymmetry": 0.17, "isotope": "17O", "quadrupole_coupling_size_MHz": 5.19, "highest_NQR_line_MHz": 1.55}, "O6": {"Vzz_1e21_V_per_m2": 8.83, "asymmetry": 0.11, "isotope": "17O", "quadrupole_coupling_size_MHz": 5.46, "highest_NQR_line_MHz": 1.63}}}, "ground_state": {"method": "r²SCAN", "program": "dft", "energy_above_hull_meV_per_atom": 10, "magnetic_order": "none"}, "notes_on_the_results": {"notes": ["By Löwdin's projections, Ga1's p orbital along the axis of Vzz holds 0.43 electrons, and the two across it 0.42 each on average; Ga2's p orbital along the axis of Vzz holds 0.42 electrons, and the two across it 0.42 each on average. These counts move charge from anions to cations, so they compare only between sites with like neighbours, and to about 0.03 electron. In our tests an imbalance of under 0.2 electron followed the gradient poorly."]}, "run_times": {"this_property": ["r²SCAN single point with electric field gradients (20 atoms, 175 k-points): 22 s on 16 vCPUs (Intel Xeon).", "r²SCAN single point (20 atoms, 175 k-points): 13 s on 16 vCPUs (Intel Xeon).", "Together these used 9.3 vCPU-minutes."]}}